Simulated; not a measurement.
{"material": "amorphous SiO₂/largely crystalline HfO₂ with an oxide layer of 50% La and 50% Sc", "family": "dipole layers between amorphous silica and largely crystalline hafnia", "design": {"dopant": "La", "codopant": "Sc", "share": 50}, "added_cations_1e14_per_cm2": {"La": 3.63, "Sc": 3.63}, "method": "Learned potentials made this structure. NEP89 quenched the two films, and PET-MAD relaxed them, and then, with every mass set to 25 u, melted the middle of the stack at 5000 K, held it at 3200 K for 4.5 ps, cooled it to 1400 K in 9 ps and then to 100 K, and relaxed it. r²SCAN at 500 eV (PAW, Γ point, dipole correction) then relaxed it for up to 12 steps, towards 0.12 eV/Å. Atoms tagged 0 stayed where the potentials put them, and those tagged 2 moved as one body. The undoped stacks' and crystalline oxides' values were calculated beforehand in the DFT code, with the same PAW files. A threshold shift is the vacuum step of a blank, which is the same stack with a layer of HfO₂, less this stack's.", "check_against_measurements": "This method missed its check: for six elements, differences between mean shifts were 0.32 V off, where 0.25 was allowed and predicting no change gives 0.44. That supports a large change's direction, and not its size. The other quantities are unchecked. Measured with Sc alone, in other stacks: −0.05 V for a whole film of its oxide, with fixed charge taken out (Adachi et al., ECS Transactions 11(4), 157, 2007).", "limits": "There is no silicon channel, gate metal or fixed charge, and the layer was put at the interface by hand. The potentials have no explicit long-range electrostatics. PET-MAD's energies favour large dipoles more than r²SCAN's do, so it probably exaggerates differences between layers. The slab's free faces can set its gap. The melt's height is fixed by an assumed volume for each oxide, which the added thickness mostly repeats.", "note": "This is one small glass. Its step scatters from glass to glass by 0.6 to 1.2 V, depending on the layer, so only the mean of many is a prediction. A state's shares are as the DFT code divides it among the atoms, and another division would give other shares.", "zero_of_the_shifts": "The blank only adds HfO₂ to HfO₂, which should shift nothing, yet its vacuum step lies 0.26 ± 0.05 V from that of the stack with no layer, for an unknown cause. So the zero of these shifts is unsure by about that much, and those from the blank were mostly more negative than the measured ones.", "threshold_shift_of_all_cells_V": {"mean": -0.437, "standard_error": 0.065, "cells": 128, "mean_from_the_stack_with_no_layer": -0.172}, "r2SCAN": {"vacuum_step_hafnia_less_silica_eV": -0.868, "slab_gap_eV": 4.071, "highest_filled_state_shares": {"Si": 0.0, "O": 0.95, "Hf": 0.05, "Sc": 0.0, "La": 0.0}, "lowest_empty_state_shares": {"Si": 0.01, "O": 0.23, "Hf": 0.02, "Sc": 0.62, "La": 0.12}, "threshold_shift_V": -0.985, "largest_force_left_eV_per_angstrom": 0.103, "dopants": {"La": {"effective_coordination_number": 5.89, "oxygen_bond_angstrom": 2.481, "share_of_its_oxygens_on_Si": 0.54, "share_of_its_oxygens_on_Hf": 0.62}, "Sc": {"effective_coordination_number": 4.97, "oxygen_bond_angstrom": 2.091, "share_of_its_oxygens_on_Si": 0.53, "share_of_its_oxygens_on_Hf": 0.53}}, "Si_O_Si_bridges": 39, "oxygens_on_one_Si": 18, "O_O_bonds": 0}, "structure_from_the_learned_potentials": {"cell_angstrom": [10.5, 10.5, 29.0], "elements": "Si Si Si O O O O O Si O O O O O O O O O Si O Si O O O Si O O O O O Si O Si O O Si Si O Si Si Si O O O Si O O O Si O O Si O Si Si O O O O O O O O Si O O O Si Si O Si Si Hf O O Hf Hf O Hf O O O O O O Hf O Hf O Hf Hf O O Hf Hf O O O O Hf O O Hf O O O O Hf Hf Hf O Hf O O O O O Hf O O O O O Hf O Hf Hf O Hf O O O Hf O Hf O O O O O Hf O O O Sc O Sc O Sc La O O O O La O Sc O O O La O La O", "tags": "10100011001001011011010010101011010110001111011001101101000110010101100012212221222112122222121212221112112111221111212111212122111122222121112111111111111111111111", "positions_angstrom": [[6.048, 9.217, 10.577], [5.356, 6.507, 5.811], [5.672, 1.375, 9.066], [4.18, 5.397, 5.65], [1.628, 4.806, 5.578], [1.114, 8.47, 7.745], [5.167, 2.001, 10.455], [9.83, 3.654, 11.832], [8.049, 5.33, 6.023], [6.78, 2.412, 8.476], [2.43, 0.349, 15.942], [6.089, 2.103, 5.959], [2.906, 4.525, 7.874], [3.111, 1.322, 12.775], [0.042, 10.028, 5.946], [2.044, 4.036, 12.183], [7.296, 3.506, 11.028], [6.75, 5.894, 5.218], [2.89, 5.606, 9.05], [8.51, 8.053, 13.733], [1.043, 8.726, 6.153], [5.398, 7.989, 9.775], [2.514, 9.02, 5.594], [9.442, 9.755, 8.279], [0.347, 1.905, 9.455], [4.476, 9.098, 7.497], [5.125, 9.935, 11.715], [7.927, 3.803, 6.531], [0.291, 9.639, 13.012], [8.487, 1.21, 6.728], [2.244, 4.088, 10.6], [0.39, 0.961, 10.756], [0.017, 8.71, 8.903], [0.995, 7.32, 12.518], [3.513, 2.834, 5.937], [3.804, 10.352, 12.68], [1.454, 9.721, 16.61], [0.571, 7.324, 5.492], [4.574, 1.642, 6.31], [4.758, 7.742, 8.331], [8.819, 3.729, 10.532], [9.376, 2.604, 9.502], [6.346, 10.406, 9.493], [8.904, 6.152, 12.054], [0.358, 5.767, 5.931], [1.656, 2.874, 9.727], [0.801, 8.926, 10.314], [5.62, 6.753, 7.394], [9.351, 6.058, 8.457], [1.507, 5.485, 9.974], [8.882, 5.04, 9.595], [4.083, 9.208, 5.916], [3.723, 4.698, 10.166], [1.174, 8.833, 11.885], [9.804, 0.37, 7.15], [9.613, 7.428, 9.227], [4.896, 7.964, 5.192], [0.142, 5.61, 7.552], [4.504, 1.344, 7.915], [7.248, 8.498, 11.512], [6.616, 1.618, 12.724], [0.369, 1.413, 7.855], [4.37, 0.25, 5.492], [6.033, 2.706, 11.641], [9.456, 5.36, 5.196], [2.723, 9.288, 12.116], [3.315, 7.041, 8.497], [5.78, 5.739, 14.41], [7.801, 7.161, 12.544], [8.207, 6.273, 7.343], [3.06, 4.377, 6.251], [7.349, 2.369, 6.94], [0.875, 4.236, 16.038], [9.874, 5.263, 23.752], [6.377, 8.07, 23.807], [8.262, 5.516, 19.527], [1.128, 9.221, 23.376], [9.876, 0.013, 23.753], [8.125, 3.971, 23.381], [4.804, 6.722, 18.11], [1.126, 7.751, 21.986], [1.124, 5.227, 21.794], [2.875, 5.264, 23.748], [7.48, 9.302, 16.039], [6.634, 1.538, 16.376], [2.876, 1.388, 22.278], [4.567, 10.014, 14.11], [8.128, 9.22, 23.381], [6.373, 2.821, 23.808], [6.375, 1.384, 22.283], [1.125, 3.971, 23.376], [8.123, 2.5, 21.994], [6.396, 1.123, 20.044], [2.877, 6.638, 22.278], [9.729, 2.598, 18.604], [4.634, 10.477, 21.795], [1.061, 1.752, 18.423], [2.877, 8.074, 23.803], [4.631, 5.228, 21.796], [4.626, 3.971, 23.378], [4.971, 3.64, 18.775], [2.896, 1.036, 20.11], [1.164, 5.697, 19.522], [8.126, 7.75, 21.992], [1.964, 9.464, 18.142], [7.781, 3.611, 18.798], [8.125, 5.224, 21.798], [3.461, 3.325, 13.727], [8.565, 0.403, 16.279], [6.503, 7.837, 17.283], [4.628, 7.752, 21.99], [9.874, 1.385, 22.28], [4.636, 2.232, 14.927], [1.559, 8.356, 15.666], [2.905, 6.694, 20.132], [9.896, 6.601, 20.162], [8.125, 10.475, 21.798], [8.222, 10.176, 19.759], [6.375, 5.261, 23.755], [9.866, 9.325, 19.386], [0.316, 5.766, 14.573], [2.564, 3.539, 16.842], [1.124, 10.477, 21.794], [4.37, 0.435, 16.006], [9.879, 8.073, 23.804], [4.527, 5.423, 19.655], [4.629, 9.221, 23.378], [1.124, 2.5, 21.987], [2.932, 2.579, 18.554], [4.713, 9.148, 16.906], [6.389, 6.116, 20.192], [1.344, 5.813, 17.492], [6.377, 6.635, 22.282], [4.626, 2.502, 21.988], [9.875, 6.636, 22.28], [6.376, 0.011, 23.757], [2.877, 0.014, 23.746], [9.752, 1.278, 20.219], [2.874, 2.824, 23.802], [8.488, 1.128, 14.445], [6.356, 2.225, 18.387], [6.708, 9.074, 18.943], [9.876, 2.823, 23.805], [7.876, 6.572, 17.908], [0.209, 5.379, 12.551], [10.401, 10.163, 16.377], [0.937, 0.06, 19.66], [5.039, 3.61, 12.513], [6.659, 2.582, 14.596], [0.4, 1.573, 12.903], [4.168, 5.253, 14.431], [2.646, 4.223, 19.64], [9.896, 3.089, 16.636], [1.493, 3.163, 14.436], [6.982, 9.894, 13.605], [10.166, 4.307, 19.391], [0.07, 7.867, 14.292], [8.302, 1.049, 18.184], [5.75, 6.902, 15.563], [6.375, 6.538, 13.065], [4.402, 9.783, 19.444], [6.746, 4.496, 14.753], [3.331, 6.873, 16.345], [4.463, 1.225, 17.921]]}, "structure_after_r2SCAN": {"cell_angstrom": [10.5, 10.5, 29.0], "elements": "Si Si Si O O O O O Si O O O O O O O O O Si O Si O O O Si O O O O O Si O Si O O Si Si O Si Si Si O O O Si O O O Si O O Si O Si Si O O O O O O O O Si O O O Si Si O Si Si Hf O O Hf Hf O Hf O O O O O O Hf O Hf O Hf Hf O O Hf Hf O O O O Hf O O Hf O O O O Hf Hf Hf O Hf O O O O O Hf O O O O O Hf O Hf Hf O Hf O O O Hf O Hf O O O O O Hf O O O Sc O Sc O Sc La O O O O La O Sc O O O La O La O", "tags": "10100011001001011011010010101011010110001111011001101101000110010101100012212221222112122222121212221112112111221111212111212122111122222121112111111111111111111111", "positions_angstrom": [[5.909, 9.332, 10.588], [5.356, 6.507, 5.811], [5.625, 1.453, 9.078], [4.18, 5.397, 5.65], [1.628, 4.806, 5.578], [1.114, 8.47, 7.745], [5.026, 2.158, 10.39], [9.661, 3.762, 11.843], [8.049, 5.33, 6.023], [6.78, 2.412, 8.476], [2.155, 0.7, 15.727], [6.089, 2.103, 5.959], [2.906, 4.525, 7.874], [2.956, 1.577, 12.682], [0.042, 10.028, 5.946], [1.826, 4.244, 12.139], [7.156, 3.614, 10.972], [6.75, 5.894, 5.218], [2.843, 5.626, 9.026], [8.297, 8.222, 13.76], [1.043, 8.726, 6.153], [5.345, 8.06, 9.784], [2.514, 9.02, 5.594], [9.442, 9.755, 8.279], [0.264, 1.935, 9.455], [4.476, 9.098, 7.497], [4.926, 10.059, 11.668], [7.927, 3.803, 6.531], [0.063, 9.798, 12.968], [8.487, 1.21, 6.728], [2.078, 4.196, 10.572], [0.319, 1.038, 10.785], [0.017, 8.71, 8.903], [0.819, 7.495, 12.514], [3.513, 2.834, 5.937], [3.641, 10.601, 12.637], [1.188, 10.127, 16.5], [0.571, 7.324, 5.492], [4.574, 1.642, 6.31], [4.758, 7.742, 8.331], [8.701, 3.755, 10.513], [9.275, 2.606, 9.513], [6.28, 10.507, 9.534], [8.715, 6.344, 12.032], [0.358, 5.767, 5.931], [1.514, 2.968, 9.715], [0.772, 9.022, 10.297], [5.62, 6.753, 7.394], [9.351, 6.058, 8.457], [1.417, 5.58, 9.876], [8.851, 5.062, 9.59], [4.083, 9.208, 5.916], [3.598, 4.736, 10.196], [1.021, 9.005, 11.893], [9.804, 0.37, 7.15], [9.628, 7.423, 9.228], [4.896, 7.964, 5.192], [0.142, 5.61, 7.552], [4.504, 1.344, 7.915], [7.133, 8.696, 11.517], [6.356, 1.804, 12.69], [0.369, 1.413, 7.855], [4.37, 0.25, 5.492], [5.844, 2.889, 11.588], [9.456, 5.36, 5.196], [2.539, 9.496, 12.21], [3.315, 7.041, 8.497], [5.546, 6.082, 14.36], [7.622, 7.364, 12.533], [8.207, 6.273, 7.343], [3.06, 4.377, 6.251], [7.349, 2.369, 6.94], [0.59, 4.565, 15.95], [9.546, 5.801, 23.611], [6.049, 8.608, 23.667], [7.941, 5.999, 19.407], [0.799, 9.759, 23.236], [9.548, 0.551, 23.612], [7.796, 4.509, 23.24], [4.494, 7.13, 17.951], [0.798, 8.289, 21.845], [0.796, 5.765, 21.653], [2.546, 5.802, 23.607], [7.238, 9.706, 15.972], [6.371, 1.936, 16.255], [2.548, 1.926, 22.137], [4.414, 10.338, 14.071], [7.799, 9.758, 23.24], [6.044, 3.359, 23.668], [6.046, 1.922, 22.142], [0.797, 4.509, 23.235], [7.795, 3.038, 21.854], [6.068, 1.621, 19.907], [2.548, 7.176, 22.137], [9.386, 3.098, 18.492], [4.306, 11.015, 21.654], [0.76, 2.309, 18.288], [2.548, 8.612, 23.662], [4.303, 5.766, 21.655], [4.298, 4.509, 23.237], [4.659, 4.109, 18.679], [2.577, 1.57, 19.981], [0.838, 6.202, 19.392], [7.798, 8.288, 21.851], [1.706, 10.003, 18.042], [7.455, 4.094, 18.679], [7.796, 5.762, 21.657], [3.252, 3.675, 13.667], [8.316, 0.825, 16.206], [6.194, 8.279, 17.181], [4.3, 8.29, 21.849], [9.545, 1.923, 22.14], [4.377, 2.598, 14.865], [1.27, 8.705, 15.645], [2.588, 7.214, 19.986], [9.564, 7.115, 20.019], [7.796, 11.013, 21.657], [7.894, 10.662, 19.637], [6.047, 5.799, 23.614], [9.554, 9.864, 19.229], [0.077, 6.034, 14.529], [2.372, 4.055, 16.71], [0.796, 11.015, 21.653], [4.09, 0.824, 15.912], [9.55, 8.611, 23.663], [4.204, 5.903, 19.538], [4.301, 9.759, 23.238], [0.795, 3.038, 21.846], [2.658, 3.088, 18.448], [4.438, 9.577, 16.844], [6.063, 6.627, 20.054], [1.025, 6.219, 17.365], [6.049, 7.173, 22.141], [4.298, 3.04, 21.848], [9.546, 7.174, 22.139], [6.048, 0.549, 23.616], [2.549, 0.552, 23.606], [9.439, 1.796, 20.086], [2.545, 3.362, 23.661], [8.275, 1.444, 14.35], [6.046, 2.699, 18.246], [6.393, 9.522, 18.851], [9.548, 3.361, 23.664], [7.577, 7.016, 17.765], [-0.002, 5.567, 12.532], [10.153, 10.608, 16.286], [0.626, 0.607, 19.516], [4.899, 3.838, 12.478], [6.402, 2.93, 14.482], [0.252, 1.75, 12.935], [3.938, 5.591, 14.311], [2.327, 4.732, 19.518], [9.564, 3.45, 16.495], [1.261, 3.47, 14.384], [6.794, 10.131, 13.581], [9.84, 4.813, 19.252], [-0.183, 8.108, 14.269], [7.977, 1.53, 18.079], [5.472, 7.314, 15.437], [6.163, 6.784, 12.989], [4.082, 10.264, 19.326], [6.483, 4.846, 14.784], [3.04, 7.158, 16.206], [4.151, 1.697, 17.78]]}, "run_times": ["melt and quench of 2 cells with the learned potential PET-MAD, 64 runs (164 atoms): 2,180 to 5,998 s each on 4 vCPUs (AMD EPYC, Intel Xeon).", "r²SCAN relaxation, 128 runs (164 atoms): 141 to 934 s each on 16 vCPUs (AMD EPYC, Intel Xeon).", "HSE06 single point, 4 runs (164 atoms): 595 to 769 s each on 16 vCPUs (AMD EPYC, Intel Xeon)."]}